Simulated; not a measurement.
{"formula": "Cr2TaSe6", "space_group": "C2/m", "property": "Bader charges", "method": {"name": "r²SCAN+rVV10, with Bader's analysis of the density", "program": "our DFT code", "known_error": "In our tests on over 100 crystals, our DFT code's and VASP's mean charges of an element differed by 0.01 e in the median, and by about 0.3 e at most, in perchlorates, where our DFT code's match a calculation with all the electrons."}, "notes": ["Sites are numbered by element in the order of the structure's list, and are given only where an element's atoms differ by 0.05 e or more.", "A Bader charge is not an oxidation state: in a salt it's usually smaller, and in an alloy it also counts how the atoms share the space.", "Our own script averages the atoms' charges, and gives any maximum of the density on a bond between two like atoms of a non-metal or metalloid to those atoms.", "Electrons between the atoms, as in an electride, count as an atom's unless the density has a maximum there.", "The values leave out spin–orbit coupling.", "The remaining notes are on the crystal's structure and ground state.", "Without a U, r²SCAN+rVV10 can turn an insulating sulfide or selenide with moments into a metal, as r²SCAN did GaV₄S₈ in our tests, though most such metals had no gap in HSE06 either.", "r²SCAN+rVV10 can give a metal moments that are too large, or that the real one lacks, and can choose the wrong order."], "caution": "The crystal's structure or ground state is in some doubt; see the notes after the results.", "structure": {"cell": {"a": 15.904, "b": 3.531, "c": 7.401, "beta": 107.54}, "sites": [["Cr", "4i", 0.3351, 0, 0.6712], ["Ta", "2a", 0, 0, 0], ["Se", "4i", 0.168, 0, 0.0879], ["Se", "4i", 0.1712, 0, 0.572], ["Se", "4i", 0.5015, 0, 0.747]], "relaxed_in": "r²SCAN+rVV10", "starting_structure": "a calculated one from the Alexandria database"}, "values": {"mean_charges_e": {"Cr": 1.21, "Ta": 1.88, "Se": -0.72}, "charges_of_unlike_sites_e": {"Se1": -0.73, "Se2": -0.66, "Se3": -0.76}, "mean_basin_volumes_Å3": {"Cr": 10.2, "Ta": 13.0, "Se": 27.4}}, "ground_state": {"method": "r²SCAN+rVV10", "program": "our DFT code", "energy_above_hull_meV_per_atom": 26, "magnetic_order": "ferromagnetic", "kind_of_order_is_decided_in_this_method": false}, "notes_on_the_results": {"notes": ["The remaining notes are on the crystal's structure and ground state.", "The magnetic order is undecided, since the lowest states are too close to rank with confidence."]}, "run_times": {"this_property": ["Our DFT code, r²SCAN+rVV10 single point with Bader charges (9 atoms, 640 k-points, spin-polarised): 56 s on 16 vCPUs (AMD EPYC)."]}}